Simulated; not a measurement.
{"title": "GaCl(g) → GaCl*, on AlN(10-10)", "sort": "adsorption of a growth species", "process": "epitaxy on AlN from the vapour, or its doping, pretreatment or contamination", "equation": "GaCl(g) → GaCl*", "surface": "AlN(10-10): the unreconstructed m-plane. It is clean. In the equation, * marks a group on the surface.", "molecules": ["gallium monochloride"], "series": [{"series": "adsorption of a growth species, as the crystal changes (reaction: GaCl(g) → GaCl*; face: (10-10); cover: none)", "what_changes": "the crystal", "here": "AlN"}, {"series": "adsorption of a growth species, as the reaction changes (crystal: AlN; face: (10-10); cover: none)", "what_changes": "the reaction", "here": "GaCl(g) → GaCl*"}, {"series": "adsorption of a growth species, as the face changes (reaction: GaCl(g) → GaCl*; crystal: AlN; cover: none)", "what_changes": "the face", "here": "(10-10)"}], "method": {"slab": "The slab has 6 atomic layers, and was built at the bulk's r²SCAN+rVV10 lattice constants. Its lowest two layers are held, as is the underside's ending of H. The top's reconstruction and cover were chosen, and weren't tested against others. For this record DFT relaxed all but the 48 held atoms of the slab's 112 (Al₄₈N₄₈H₁₆), in a periodic cell of 12.42 by 9.95 Å at 90° (1.23 nm²) that is 22.5 Å high.", "dft": "Plane-wave PAW DFT in our DFT code, with a cutoff of 510 eV (around which the plane waves fade out), a 2×2 mesh of k-points shifted from Γ by 0.5 and 0.5 of a step, Gaussian smearing of 0.02 eV and a dipole correction. Each gas is one molecule in a box, at the same cutoff. Structures were converged on r²SCAN+rVV10's own forces, to 0.03 eV/Å unless a doubt says otherwise, by our optimiser, in which a learned potential only chooses the next point. Each energy is then a single point with a search for lower electronic states, magnetic ones included. The values in HSE06-D3(BJ), rev-vdW-DF2, RPBE and ωB97M-V are such single points on r²SCAN+rVV10's structures, and not those methods' own minima or saddles. RPBE has no dispersion term, so can put a state that dispersion binds, as it does a large adsorbed molecule, far too high.", "search": "Where a state's sites or forms were searched, that was done with the potential PET-MAD (PET-MAD-S 1.6, learned from r²SCAN without spin), with D3(BJ) added. DFT relaxed the lowest few, and its lowest is given, passing over any that were seen to have split or swapped atoms. A lower form may exist. The potential also began with the molecule inside the surface's bonds, and from the forms that like molecules took on like faces."}, "known_errors": ["This sort of step hasn't been checked against measurements. Where 17 of our saddles' energies from the gas were set against experiments, mostly for small molecules on silicon and metals, r²SCAN+rVV10 was off by 0.38 eV on average (70% of their mean size), and too low in 16. On the same structures the error was 0.30 eV (55%) in rev-vdW-DF2, 0.28 eV (51%) in RPBE.", "On our structures, mostly of non-metals, VASP's single points repeated 133 of r²SCAN+rVV10's barriers to 0.008 eV on average (1% of their mean size), and 159 reaction energies to 0.012 eV (1%). A finer k-mesh moved such values by under 0.01 eV on average (under 1%), and by 0.17 eV at most.", "Energies are electronic ones, extrapolated to no smearing, with no zero-point, thermal or entropy terms and no spin–orbit coupling. They hold for this slab and coverage, and the slab's size wasn't varied for this case."], "values": [{"quantity": "adsorption energy", "definition": "The energy with the molecule in the lowest place that was found, less that of the surface and the molecule apart, so it's negative where it binds. No path from the gas was calculated. Forms in which its metal takes a lattice atom's site, or its ligand passes to the surface, can lie lower, and were passed over.", "eV": {"r²SCAN+rVV10": -2.5, "HSE06-D3(BJ)": -2.59, "rev-vdW-DF2": -2.19, "RPBE": -1.55, "ωB97M-V": -2.41}, "agreement": "The slab's 4 methods with dispersion agree on the sign, and span 0.40 eV, or 16% of r²SCAN+rVV10's value. RPBE, without dispersion, has the same sign as r²SCAN+rVV10."}], "states": {"about": "All of these are r²SCAN+rVV10's, unless a key names another method. An atom's number is its place in the cell, and a bonded neighbour is any atom within about 1.3 times the sum of the covalent radii, which at a saddle can be a mere contact. A slab's gap and edges are those of the whole thin slab at its k-points, surface states and underside included, so they aren't the material's own. Those points omit Γ, so they can overstate even the slab's gap, and serve only to compare states. Where a molecule has no bound empty level, its LUMO is a state of its box. The dipole is the whole cell's, and is positive where its positive end is on top.", "each": [{"state": "the surface", "formula": "Al₄₈N₄₈H₁₆", "forms_relaxed_by_dft": 1, "gap_eV": {"r²SCAN+rVV10": 3.45, "HSE06-D3(BJ)": 4.18}, "band_edges_from_the_vacuum_eV": {"r²SCAN+rVV10": {"highest_filled": -5.82, "lowest_empty": -2.37}, "HSE06-D3(BJ)": {"highest_filled": -6.3, "lowest_empty": -2.12}}, "dipole_e_Å": 0.98}, {"state": "GaCl in the gas", "formula": "GaCl", "bonded_neighbours_Å": {"Ga1": "Cl2 2.20", "Cl2": "Ga1 2.20"}, "bader_charges_e": {"Ga1": 0.65, "Cl2": -0.65}, "homo_lumo_gap_eV": {"r²SCAN+rVV10": 4.64, "HSE06-D3(BJ)": 5.15}}, {"state": "GaCl on the surface", "formula": "Al₄₈GaN₄₈H₁₆Cl", "forms_relaxed_by_dft": 1, "bonded_neighbours_Å": {"Ga113": "N6 2.03, Cl114 2.54", "Cl114": "Al10 2.25, Ga113 2.54"}, "bader_charges_e": {"Ga113": 0.61, "Cl114": -0.79}, "gap_eV": {"r²SCAN+rVV10": 2.78, "HSE06-D3(BJ)": 3.43}, "band_edges_from_the_vacuum_eV": {"r²SCAN+rVV10": {"highest_filled": -5.72, "lowest_empty": -2.94}, "HSE06-D3(BJ)": {"highest_filled": -6.12, "lowest_empty": -2.69}}, "dipole_e_Å": 0.76, "positions_Å": "N6 4.66 4.28 13.76; Al10 4.66 7.58 13.76; Ga113 4.73 4.30 15.79; Cl114 4.67 6.84 15.88"}]}, "run_times": ["relaxations with the learned potential PET-MAD and D3(BJ), 3 runs (114 atoms): 75 to 161 s each on 8 vCPUs (AMD EPYC).", "r²SCAN+rVV10 relaxation in our DFT code, with the learned potential PET-MAD choosing the steps, 2 runs (112 to 114 atoms): 64 to 71 s each on 16 vCPUs (AMD EPYC, Intel Xeon).", "r²SCAN+rVV10 single point in our DFT code, with a search for lower electronic states, 2 runs (112 to 114 atoms): 95 to 97 s each on 16 vCPUs (AMD EPYC, Intel Xeon).", "rev-vdW-DF2 single point in our DFT code, with a search for lower electronic states, 2 runs (112 to 114 atoms): 70 to 99 s each on 16 vCPUs (AMD EPYC, Intel Xeon).", "RPBE single point in our DFT code, with a search for lower electronic states, 2 runs (112 to 114 atoms): 48 to 105 s each on 16 vCPUs (AMD EPYC, Intel Xeon).", "HSE06-D3(BJ) single point in our DFT code, with a search for lower electronic states (112 atoms): 19 s on one H200.", "ωB97M-V single point in our DFT code, with a search for lower electronic states (112 atoms): 46 s on one H200.", "r²SCAN+rVV10 relaxation of a molecule in our DFT code, with the learned potential PET-MAD choosing the steps (2 atoms): 15 s on 8 vCPUs (AMD EPYC).", "r²SCAN+rVV10 single point of a molecule in our DFT code, with a search for lower electronic states (2 atoms): 13 s on 8 vCPUs (AMD EPYC).", "rev-vdW-DF2 single point of a molecule in our DFT code, with a search for lower electronic states (2 atoms): 8 s on 8 vCPUs (AMD EPYC).", "RPBE single point of a molecule in our DFT code, with a search for lower electronic states (2 atoms): 5 s on 8 vCPUs (AMD EPYC).", "HSE06-D3(BJ) single point of a molecule in our DFT code, with a search for lower electronic states (2 atoms): 11 s on 8 vCPUs (AMD EPYC).", "ωB97M-V single point of a molecule in our DFT code, with a search for lower electronic states (2 atoms): 25 s on 8 vCPUs (AMD EPYC).", "HSE06-D3(BJ) single point in our DFT code, with a search for lower electronic states (114 atoms): 19 s on one H100.", "ωB97M-V single point in our DFT code, with a search for lower electronic states (114 atoms): 41 s on one H100."]}